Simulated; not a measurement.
{"formula": "BaAu4Sn6", "space_group": "P-6m2", "property": "orbital make-up of the electronic states", "method": {"name": "r²SCAN, with Löwdin's projections of the states", "program": "our DFT code", "known_error": "In our tests on 61 crystals, our DFT code and VASP agreed within 0.05 eV on a centre and 1 point on a share nine times in ten, but another choice of orbitals often changes a share by 10 to 60% of itself, and typically moves a centre by 0.1 eV, or by 0.3 for an early metal's d and 0.7 for a metal's p."}, "notes": ["Our DFT code projects the states on free atoms' orbitals, made orthogonal by Löwdin's method, and our own script averages over energy, so counts and shares are approximate.", "A shell's centre is the mean energy of the middle 80% of its filled states, over all its element's atoms, and its marks are the means around their 10% and 90% points. Its count includes its share of the bonds, so a formally empty shell has one too.", "Energies are from the Fermi level, and states are counted down to −12 eV, or −17 for Ba 5p, Sn 5s and Sn 5p. A shell may have gaps between its marks, so its centre is a mean and needn't be a level. Weight in a distant band can pull a mark far out, and the centre too.", "Densities of states are of both spins, and are converged to about 5%, except beside narrow peaks and in dips. Those at the Fermi level are averaged over about 0.1 eV, so beside a steep edge they take in its tail.", "The rest of the states lies in shells that aren't named, such as most elements' outer s, or in no orbital, as between the atoms. Most metals' empty p shells aren't projected on, so their neighbours' counts and shares take in part of that weight.", "The empty d shell of Ba is projected on for the shares, and not for the counts.", "The d shell of Ba is wide enough to take in part of the neighbours' states, so its weight at the Fermi level can be too high.", "These states are calculated without spin–orbit coupling, which would split Au 5d, Ba 5p and Sn 5p."], "structure": {"cell": {"a": 8.483, "c": 4.4}, "sites": [["Ba", "1a", 0, 0, 0], ["Au", "1c", "1/3", "2/3", 0], ["Au", "3k", 0.8124, 0.1876, 0.5], ["Sn", "3j", 0.5372, 0.4628, 0], ["Sn", "3k", 0.2001, 0.7999, 0.5]], "relaxed_in": "r²SCAN", "starting_structure": "a calculated one from the Alexandria database"}, "values": {"filled_shells": {"Ba 5p": {"electrons_per_atom": 6.0, "centre_eV": -14.34, "lower_mark_eV": -14.5, "upper_mark_eV": -14.0}, "Au 5d": {"electrons_per_atom": 9.6, "centre_eV": -5.07, "lower_mark_eV": -6.2, "upper_mark_eV": -3.8}, "Sn 5s": {"electrons_per_atom": 1.7, "centre_eV": -7.0, "lower_mark_eV": -10.1, "upper_mark_eV": -1.7}, "Sn 5p": {"electrons_per_atom": 2.6, "centre_eV": -3.62, "lower_mark_eV": -7.9, "upper_mark_eV": -0.6}}, "states_at_the_fermi_level_per_eV_per_atom": 0.36, "mean_states_per_eV_per_atom_in_ranges_from_the_fermi_level": {"−1.5 to 0 eV": 0.37, "−0.3 to 0 eV": 0.36, "0 to 0.3 eV": 0.46, "0 to 1.5 eV": 0.47}, "shares_at_the_fermi_level_percent": {"Sn 5p": 58, "Sn 5s": 14, "Au 5d": 8, "Ba 5d": 7, "the rest": 12}, "states_at_the_fermi_level_per_eV_per_atom_of_its_element": {"Ba 5d": 0.28, "Au 5d": 0.082, "Sn 5s": 0.096, "Sn 5p": 0.39}}, "ground_state": {"method": "r²SCAN", "program": "our DFT code", "energy_above_hull_meV_per_atom": 112, "magnetic_order": "none"}, "notes_on_the_results": {"notes": ["Within 1.5 eV of the Fermi level the density of states, per eV and atom and averaged over about 0.1 eV, is highest (0.60) at the upper end of that range. Within 1.5 eV of the Fermi level it is lowest (0.29) at −1.00 eV."]}, "run_times": {"this_property": ["Our DFT code, r²SCAN single point with density of states, 2 runs (11 atoms, 200 k-points, 1,215-point k-mesh for the density of states): 36 to 38 s each on 16 vCPUs (AMD EPYC).", "Of these, the runs added for the analysis of the shells (methods run: r²SCAN) used 9.6 vCPU-minutes.", "Of these, the runs added for the analysis of the Fermi level (methods run: r²SCAN) used 10 vCPU-minutes.", "A calculation may also rest on runs that weren't added for it."]}}